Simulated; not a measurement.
{"material": "amorphous Si₇₉C₂₁ at 2.414 g/cm³", "family": "covalent amorphous films", "design": {"base": "Si", "second": "C", "second_percent": 21, "third": null, "third_percent": 0, "fourth": null, "fourth_percent": 0, "packing": 100}, "nominal_atomic_percent": {"C": 21.0, "Si": 79.0}, "method": "One cell of this glass, which learned potentials quenched from the melt and DFT then relaxed. One cell's values scatter about the glass's. Springs hindered gas molecules from forming while it was hot, and where there is Si they also hinder any O from bonding to C or H. The density is an input. So fast a quench leaves far more dangling bonds than a real film has, and the composition may really crystallise or unmix. VASP then calculated the cells in r²SCAN+rVV10 at one k-point, without spin. A learned potential proposes how the ions follow a strain or a field, and directions in which it slides are pinned. That can leave one cell's modulus a fifth too high. The moduli are Voigt's averages, an upper bound. Neighbours are counted within 0.4 Å of the sum of their covalent radii but not across four-membered rings, and their means are over the atoms other than hydrogen. The mean bond length averages each kind of bond's median, and leaves out bonds to hydrogen. The formation energy is from the elements' crystals and molecules, with no correction. The electrons' responses are plain r²SCAN's. The spectrum is of independent electrons on a finer mesh, with the empty bands raised by HSE06's shift. The index is at 633 nm, from ε∞ in a finite field, with that spectrum's dispersion.", "check_against_measurements": {"summary": "Against measurements on deposited films, at their measured densities, this method's mean error, and its root-mean-square error in a change, were: Young's modulus 15% high and 31% (9 cases, and 4 with no value); index 31% high and 76% (10 cases, and 7 with no value); dielectric constant κ 4% low and 23% (13 cases, and 1 with no value). Over amorphous materials of all sorts, they were 1% high and 2% for 50 bond lengths, and 1% high and 13% for 53 coordination numbers. The index did no better than predicting no change. No formation energy or thermal conductivity was compared.", "properties": {"Young's modulus": {"bar": "missed, with an error in a change of 31%, against a bar of 22% and 143% for predicting no change", "least_change_taken_as_resolved": "37%"}, "dielectric constant κ": {"bar": "missed, with an error in a change of 23%, against a bar of 15% and 40% for predicting no change", "least_change_taken_as_resolved": "27%"}, "mean bond length": {"bar": "missed, with an error in a change of 2.7% among films, against a bar of 2% and 22% for predicting no change", "least_change_taken_as_resolved": "4%"}, "mean coordination number": {"bar": "missed, with an error in a change of 13% (15% among films), against a bar of 10% and 69% for predicting no change", "least_change_taken_as_resolved": "17%"}}, "failed": {"refractive index": "an error in a change of 76%, against a bar of 3.5% and 18% for predicting no change"}}, "atoms_in_the_cell": {"C": 21, "Si": 79}, "density_g_per_cm3": 2.414, "youngs_modulus_gpa": 134.216, "mean_coordination": 3.88, "mean_bond_length_angstrom": 2.195, "formation_energy_ev_per_atom": 0.269, "pressure_gpa": -3.922, "bulk_modulus_gpa": 81.062, "shear_modulus_gpa": 54.825, "hse06_gap_between_levels_at_gamma_ev": 0.554, "failures": ["It gave no response to a field. Its gap in r²SCAN is under 0.25 eV, which is too narrow for a finite field."], "structure_from_the_learned_potential": {"cubic_cell_side_angstrom": 11.934, "positions_angstrom": {"C": [[3.398, 4.935, 10.856], [5.531, 2.952, 4.209], [1.819, 7.661, 6.408], [3.34, 3.985, 2.646], [3.38, 3.742, 7.888], [6.218, 7.205, 5.742], [10.813, 6.813, 7.446], [0.848, 4.708, 6.027], [3.721, 6.877, 1.313], [11.918, 3.619, 3.326], [5.001, 1.638, 6.829], [10.421, 6.15, 4.459], [5.825, 5.822, 3.036], [1.231, 5.594, 8.887], [4.27, 11.82, 4.692], [1.487, 6.303, 3.478], [4.236, 6.573, 8.205], [3.818, 8.177, 4.068], [3.806, 5.424, 5.381], [6.249, 4.5, 7.143], [2.671, 2.518, 5.115]], "Si": [[5.515, 0.887, 1.808], [1.467, 8.62, 11.041], [5.085, 7.42, 9.713], [1.924, 0.896, 2.093], [3.362, 9.059, 9.674], [10.919, 8.139, 8.807], [3.761, 11.644, 2.91], [4.658, 6.11, 11.746], [9.949, 7.43, 5.822], [10.089, 6.715, 2.638], [5.229, 3.16, 7.799], [5.973, 10.85, 0.592], [8.352, 11.213, 5.319], [8.769, 8.712, 2.513], [8.006, 2.894, 10.495], [9.099, 1.657, 8.738], [9.156, 7.909, 10.391], [2.513, 5.546, 2.031], [1.655, 1.427, 6.267], [0.191, 5.23, 4.307], [10.386, 2.986, 4.456], [10.933, 3.315, 1.706], [5.157, 5.871, 6.67], [7.25, 8.276, 9.032], [0.263, 11.485, 9.837], [3.105, 5.25, 8.976], [9.192, 5.003, 1.122], [11.786, 10.211, 11.825], [2.386, 8.214, 1.144], [0.301, 3.15, 11.58], [2.441, 0.436, 10.073], [1.914, 2.848, 3.401], [2.189, 1.822, 11.895], [4.966, 8.621, 5.542], [10.097, 1.057, 1.899], [11.446, 10.272, 7.88], [4.446, 1.759, 5.121], [5.726, 0.008, 9.439], [8.928, 1.197, 3.945], [0.041, 11.435, 1.984], [10.837, 1.383, 10.35], [9.544, 9.382, 0.256], [1.705, 5.126, 11.783], [4.013, 3.185, 11.28], [6.371, 9.386, 2.497], [0.42, 6.587, 10.328], [8.057, 10.98, 11.382], [5.785, 2.334, 9.951], [2.306, 2.267, 8.415], [7.074, 6.324, 4.279], [9.804, 5.387, 8.417], [4.218, 10.902, 10.791], [4.719, 3.146, 1.53], [7.619, 10.608, 9.108], [9.985, 5.787, 10.809], [2.89, 11.269, 6.008], [11.792, 3.047, 6.281], [2.86, 9.483, 3.04], [0.486, 7.619, 2.525], [4.375, 0.213, 7.627], [3.406, 8.111, 7.44], [2.681, 4.112, 6.124], [5.898, 10.646, 4.694], [0.648, 3.775, 9.286], [2.688, 6.889, 4.826], [9.846, 9.506, 4.501], [6.389, 4.975, 1.395], [0.285, 9.714, 3.763], [7.941, 5.047, 7.057], [8.992, 4.94, 4.835], [4.899, 7.451, 2.665], [8.984, 1.131, 11.768], [7.734, 7.382, 6.847], [4.661, 4.549, 3.918], [1.171, 9.509, 6.073], [10.627, 3.25, 8.193], [9.212, 11.47, 7.581], [6.8, 2.061, 3.352], [0.669, 6.219, 7.188]]}}, "structure_relaxed_by_dft": {"cubic_cell_side_angstrom": 11.934, "positions_angstrom": {"C": [[3.461, 4.918, 10.95], [5.275, 2.823, 3.751], [1.821, 7.637, 6.453], [3.1, 4.012, 2.699], [3.398, 3.718, 7.909], [6.204, 7.194, 5.802], [10.81, 6.807, 7.518], [0.814, 4.681, 6.073], [3.789, 6.86, 1.377], [11.844, 3.624, 3.385], [5.087, 1.675, 6.655], [10.392, 6.194, 4.502], [5.831, 5.708, 3.125], [1.225, 5.524, 8.962], [4.255, 11.774, 4.643], [1.444, 6.35, 3.529], [4.231, 6.546, 8.27], [3.842, 8.158, 4.09], [3.761, 5.421, 5.417], [6.27, 4.515, 6.944], [2.625, 2.5, 5.147]], "Si": [[5.546, 0.767, 1.705], [1.505, 8.618, 11.058], [5.121, 7.389, 9.767], [1.907, 0.899, 2.161], [3.413, 9.038, 9.699], [10.874, 8.209, 8.794], [3.778, 11.602, 2.849], [4.74, 6.073, 11.832], [9.945, 7.501, 5.866], [10.121, 6.776, 2.654], [5.258, 3.15, 7.693], [6.056, 10.787, 0.504], [8.319, 11.295, 5.176], [8.842, 8.794, 2.445], [8.034, 2.924, 10.298], [8.878, 1.657, 8.412], [9.168, 7.974, 10.412], [2.459, 5.622, 2.08], [1.635, 1.388, 6.317], [0.159, 5.254, 4.354], [10.361, 2.95, 4.51], [10.95, 3.35, 1.694], [5.111, 5.897, 6.714], [7.254, 8.32, 9.041], [0.281, 11.5, 9.759], [3.122, 5.202, 9.044], [9.301, 5.084, 1.151], [11.829, 10.265, 11.776], [2.439, 8.212, 1.172], [0.453, 3.304, 11.71], [2.453, 0.489, 10.169], [1.771, 2.855, 3.472], [2.222, 1.853, 0.067], [4.996, 8.622, 5.543], [10.132, 1.102, 1.809], [11.453, 10.285, 7.824], [4.389, 1.719, 4.985], [5.677, 0.046, 9.374], [8.831, 1.301, 3.771], [0.053, 11.438, 1.954], [10.664, 1.298, 9.958], [9.598, 9.481, 0.221], [1.772, 5.198, 11.868], [4.143, 3.198, 11.465], [6.43, 9.339, 2.467], [0.452, 6.55, 10.4], [8.133, 11.069, 11.278], [5.79, 2.362, 9.914], [2.345, 2.229, 8.459], [6.871, 5.833, 4.648], [9.826, 5.35, 8.55], [4.232, 10.913, 10.79], [4.429, 2.895, 1.874], [7.599, 10.668, 9.031], [10.05, 5.886, 10.87], [2.907, 11.235, 5.998], [11.77, 2.999, 6.334], [2.869, 9.482, 3.061], [0.477, 7.682, 2.55], [4.416, 0.283, 7.499], [3.407, 8.101, 7.476], [2.654, 4.097, 6.157], [5.915, 10.639, 4.638], [0.651, 3.656, 9.399], [2.668, 6.904, 4.858], [9.88, 9.603, 4.465], [6.607, 4.813, 1.556], [0.312, 9.757, 3.763], [7.999, 5.085, 7.164], [9.068, 4.911, 5.013], [4.969, 7.397, 2.74], [9.062, 1.237, 11.656], [7.743, 7.387, 6.879], [4.504, 4.537, 3.9], [1.159, 9.479, 6.07], [10.613, 3.177, 8.267], [9.19, 11.448, 7.435], [6.861, 2.401, 2.873], [0.667, 6.186, 7.249]]}}, "run_times": ["melt and quenches on learned NEPs in LAMMPS, and an anneal on PET-MAD-S 1.6, 6 runs (100 atoms): 2,716 to 4,899 s each on 4 vCPUs (AMD EPYC).", "r²SCAN+rVV10 relaxation in VASP, 6 runs (100 atoms): 357 to 1,135 s each on 16 vCPUs (AMD EPYC, Intel Xeon).", "r²SCAN response to a field in VASP, with no result, 2 runs: 71 to 100 s each on 16 vCPUs (AMD EPYC).", "r²SCAN+rVV10 elastic constants in VASP, 6 runs (100 atoms): 711 to 1,184 s each on 16 vCPUs (AMD EPYC, Intel Xeon).", "HSE06 levels in VASP, 4 runs (100 atoms): 75 to 104 s each on 16 vCPUs (AMD EPYC).", "r²SCAN optical spectrum in VASP, 4 runs (100 atoms): 387 to 785 s each on 16 vCPUs (AMD EPYC, Intel Xeon).", "r²SCAN response to a field in VASP, 2 runs (100 atoms): 1,871 to 2,325 s each on 16 vCPUs (AMD EPYC).", "r²SCAN+rVV10 force constants in VASP, 2 runs (100 atoms): 683 to 717 s each on 16 vCPUs (AMD EPYC)."]}